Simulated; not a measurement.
{"title": "First ligand exchange, on β-Si₃N₄(0001) with 6.0 NH₂ and 6.0 NH per nm²: SiHCl₃ binds at N–H and loses Cl as HCl", "sort": "first ligand exchange", "process": "Steps of this sort occur in a precursor's half-cycle of atomic layer deposition. These molecules and this surface are one of many combinations that were calculated for comparison, and need not be a working process.", "equation": "N–H* + SiHCl₃ → N–SiHCl₂* + HCl", "notation": "A star marks what is bound to the surface.", "surface": "β-Si₃N₄(0001) with 6.0 NH₂ and 6.0 NH per nm²", "molecules": ["SiHCl₃, trichlorosilane (TCS)", "HCl, hydrogen chloride"], "series": [{"series": "on several surfaces: SiHCl₃ binds at X–H and loses Cl as HCl", "what_changes": "the surface", "here": "β-Si₃N₄(0001) with 6.0 NH₂ and 6.0 NH per nm²"}, {"series": "on β-Si₃N₄(0001) with 6.0 NH₂ and 6.0 NH per nm²: SiHL₃ binds at N–H and loses L as HL", "what_changes": "the ligand L", "here": "Cl"}, {"series": "on β-Si₃N₄(0001) with 6.0 NH₂ and 6.0 NH per nm²: a precursor of Si binds at N–H and loses Cl as HCl", "what_changes": "the rest of the precursor", "here": "SiHCl₃"}, {"series": "on β-Si₃N₄(0001) with 6.0 NH₂ and 6.0 NH per nm²: SiHCl₃ binds at N–H and loses L as HL", "what_changes": "which ligand L reacts", "here": "Cl"}, {"series": "on β-Si₃N₄(0001) with 6.0 NH₂ and 6.0 NH per nm²: SiHCl₃ loses one Cl after another, the first as it arrives from the gas", "what_changes": "the number of ligands already lost", "here": 0}], "method": {"slab": "The slab was cut from the bulk crystal, with five atomic planes. Its lowest layers are held at the bulk's places, and their cut bonds are capped with H. Its top was annealed with the learned potential PET-MAD-S 1.6, and r²SCAN+rVV10 then chose among several forms. The cell has r²SCAN+rVV10's own lattice constants. The crystal's own narrow channels run straight through the slab, to its held back. For this record DFT relaxed all but the 60 held atoms of the slab's 159 (Si₄₅N₆₉H₄₅), in a periodic cell of 13.16 by 13.16 Å at 120° (1.50 nm²) that is 25 Å high.", "dft": "Plane-wave PAW DFT in our DFT code, with a cutoff of 510 eV (around which the plane waves fade out), the Γ point alone, Gaussian smearing of 0.01 eV and a dipole correction. Each gas is one molecule in a box, at the same cutoff. Structures were converged on r²SCAN+rVV10's own forces, to 0.03 eV/Å unless a doubt says otherwise, by our optimiser, in which a learned potential only chooses the next point. Each energy is then a single point with a search for lower electronic states, magnetic ones included. The values in HSE06-D3(BJ), rev-vdW-DF2, RPBE and ωB97M-V are such single points on r²SCAN+rVV10's structures, and not those methods' own minima or saddles. RPBE has no dispersion term, so can put a state that dispersion binds, as it does a large adsorbed molecule, far too high.", "search": "Paths were searched with the potential PET-MAD (PET-MAD-S 1.6, learned from r²SCAN without spin), with D3(BJ) added. From 16 choices of reacting atoms it relaxed 213 poses with the bonds half made, tried to climb from 36 of them to saddles, and drove the bonds from 20 other starts, and found 31 paths, repeats included. The choices were of these sorts: at an NH₂ bonded to one Si, with that group's own hydrogen; at an NH₂ bonded to one Si, with the proton brought to an NH bonded to two Si; at an NH₂ bonded to one Si, with the proton brought to an NH₂ bonded to one Si; at an NH bonded to two Si, with that group's own hydrogen; at an NH bonded to two Si, with the proton brought to an NH₂ bonded to one Si; at an NH bonded to two Si, with the proton brought to an NH bonded to two Si. A second learned potential made 160 further searches for saddles and relaxed 200 poses of the adsorbed gas. 9 of the lowest paths were then tried in DFT. The record gives one that runs downhill from the gas if there is one, and otherwise the lowest, preferring those without side reactions. Each saddle has a negative curvature in DFT, and was followed down on both sides. A lower path, or another reaction altogether, may exist. Any barrier between the gas and the path's start wasn't searched for in DFT.", "clusters": "A value “on a cluster” is the slab's in ωB97M-V, plus the named method's less ωB97M-V's on H12Cl3N3Si4, which is cut from each structure around the reacting atoms, with H on its 8 cut bonds. A gas is its own cluster. Those runs are our DFT code's, all-electron and scalar-relativistic, with the functionals in x2c-TZVPPall with added diffuse functions, and with no counterpoise correction. CCSD(T) is on restricted Hartree–Fock orbitals, with a frozen core and frozen natural orbitals, in x2c-TZVPPall, and MP2 adds the step to x2c-QZVPPall with diffuse functions, without extrapolating. Whatever the cluster leaves out, such as most of a molecule's binding by dispersion, stays the hybrid's. As a test of the cut, the change from r²SCAN+rVV10 to ωB97M-V in the barrier differs by 0.03 eV between cluster and slab, or 8% of that value.", "zero_point_terms": "They are harmonic, from the vibrations of 13 atoms at and around the reacting bonds, with all the others held. Each is for r²SCAN+rVV10's own states, and needn't suit a method whose value is between others.", "warnings": "The optimiser's points go through the program's interface for dynamics, which can warn of a trajectory's energy whenever the search jumps to an unrelated structure. A real change of electronic state at a given structure shows against its single point, and is then listed as a doubt."}, "known_errors": ["This sort of step missed our check against measurements. Against 4 measured apparent activation energies, of silanes with silica's OH and of water with Al–CH₃, with zero-point terms added, r²SCAN+rVV10 was off by 0.27 eV on average (31% of their mean size), and too low in 2. On the same structures the error was 0.26 eV (30%) in HSE06-D3(BJ), 0.28 eV (33%) in rev-vdW-DF2, 0.48 eV (56%) in RPBE. Of 5 differences over 0.3 eV between those cases, r²SCAN+rVV10 had the right sign in 3, and was off by 0.45 eV (55%) on average. One reference was measured in supercritical CO₂, and one is our slope through two measured rates. No barrier of a metal precursor, or on a nitride, was checked. As a rough test of energies, one molecule's ligand exchanges in r²SCAN+rVV10 released this share of a whole cycle's measured heat, which includes the film's condensation: 72% for Al₂O₃.", "In 97 random steps of this kind, searched with one potential, a second search with twice the tries found a path more than 0.1 eV lower, or one with no barrier, in 16, where barriers averaged 0.9 eV. Three slower ones hadn't ended, and neither search can find a mechanism that wasn't among its routes.", "On our structures, mostly of non-metals, VASP's single points repeated 133 of r²SCAN+rVV10's barriers to 0.008 eV on average (1% of their mean size), and 159 reaction energies to 0.012 eV (1%). A finer k-mesh moved such values by under 0.01 eV on average (under 1%), and by 0.17 eV at most.", "Energies are electronic ones, extrapolated to no smearing, with no zero-point, thermal or entropy terms and no spin–orbit coupling. They hold for this slab and coverage, and the slab's size wasn't varied for this case."], "doubts": ["Some of these results are doubtful; see the notes after them."], "reacting_bonds": {"site_and_mechanism": "at an NH₂ bonded to one Si, with the proton brought to an NH bonded to two Si (as the search began, since a pair that it drew together doesn't meet on the path)", "bonds_to_form": ["Si160–N134"], "bonds_to_break": ["N134–H137", "Si160–Cl162"], "pairs_that_the_search_drew_together": ["H137–Cl162", "H137–N104"]}, "outcome": "Two saddles were found on the path. The path's largest rise is from the path's end to the products apart.", "values": [{"quantity": "barrier", "definition": "The energy of saddle 1 less that of the adsorbed complex. It's the path's largest rise from a minimum to a later saddle. The path itself starts 0.18 eV above the latter, and no barrier between those two was calculated.", "eV": {"r²SCAN+rVV10": 0.38, "CCSD(T) on a cluster": 0.6, "HSE06-D3(BJ)": 0.32, "rev-vdW-DF2": 0.31, "RPBE": 0.35, "ωB97M-V": 0.6}, "agreement": "The slab's 4 methods with dispersion span 0.29 eV, or 76% of r²SCAN+rVV10's value.", "zero_point_term_to_add_eV": {"r²SCAN+rVV10": -0.08}}, {"quantity": "saddle's energy from the gas", "definition": "The energy of saddle 1 less that of the reactants apart. It's negative where the saddle lies below the gas's level.", "eV": {"r²SCAN+rVV10": -0.25, "CCSD(T) on a cluster": -0.09, "HSE06-D3(BJ)": -0.41, "rev-vdW-DF2": -0.2, "RPBE": 0.75, "ωB97M-V": -0.11}, "agreement": "The slab's 4 methods with dispersion agree on the sign, and span 0.30 eV, or 120% of r²SCAN+rVV10's value. RPBE, without dispersion, has the opposite sign to r²SCAN+rVV10.", "zero_point_term_to_add_eV": {"r²SCAN+rVV10": -0.05}}, {"quantity": "reverse barrier", "definition": "The energy of saddle 1 less that of the path's end. It's the largest such rise on the way back from the path's end.", "eV": {"r²SCAN+rVV10": 0.55, "CCSD(T) on a cluster": 0.67, "HSE06-D3(BJ)": 0.54, "rev-vdW-DF2": 0.46, "RPBE": 0.31, "ωB97M-V": 0.67}, "agreement": "The slab's 4 methods with dispersion span 0.21 eV, or 38% of r²SCAN+rVV10's value.", "zero_point_term_to_add_eV": {"r²SCAN+rVV10": -0.1}}, {"quantity": "largest rise", "definition": "Each method's own largest rise from one state to a later one, between the reactants and the products, among the states that it calculated. In r²SCAN+rVV10 it's from the path's end to the products apart.", "eV": {"CCSD(T) on a cluster": 0.6, "rev-vdW-DF2": 0.51, "RPBE": 0.75, "ωB97M-V": 0.6}, "zero_point_term_to_add_eV": {"r²SCAN+rVV10": -0.17}}, {"quantity": "adsorption energy", "definition": "The energy of the adsorbed complex less that of the reactants apart. It's negative where the gas binds, before it reacts. Only places near the reacting sites were searched.", "eV": {"CCSD(T) on a cluster": -0.69, "HSE06-D3(BJ)": -0.73, "rev-vdW-DF2": -0.51, "RPBE": 0.4, "ωB97M-V": -0.72}, "zero_point_term_to_add_eV": {"r²SCAN+rVV10": 0.02}}, {"quantity": "reaction energy", "definition": "The energy of the products apart less that of the reactants apart. It's negative where the step releases energy. The surface after was relaxed from this path's end, and may not be in its lowest form.", "eV": {"r²SCAN+rVV10": -0.16, "CCSD(T) on a cluster": -0.27, "HSE06-D3(BJ)": -0.32, "rev-vdW-DF2": -0.15, "RPBE": 0.31, "ωB97M-V": -0.23}, "agreement": "The slab's 4 methods with dispersion agree on the sign, and span 0.17 eV, or 106% of r²SCAN+rVV10's value. RPBE, without dispersion, has the opposite sign to r²SCAN+rVV10.", "zero_point_term_to_add_eV": {"r²SCAN+rVV10": -0.12}}, {"quantity": "reaction energy before anything leaves", "definition": "The energy of the path's end less that of the reactants apart. At the path's end the acid is a salt, with its proton on N104, 3.3 Å from the halide.", "eV": {"r²SCAN+rVV10": -0.8, "CCSD(T) on a cluster": -0.76, "HSE06-D3(BJ)": -0.96, "rev-vdW-DF2": -0.66, "RPBE": 0.44, "ωB97M-V": -0.78}, "agreement": "The slab's 4 methods with dispersion agree on the sign, and span 0.30 eV, or 37% of r²SCAN+rVV10's value. RPBE, without dispersion, has the opposite sign to r²SCAN+rVV10.", "zero_point_term_to_add_eV": {"r²SCAN+rVV10": 0.05}}, {"quantity": "desorption energy of what leaves", "definition": "The energy of the products apart less that of the path's end. It includes the surface's relaxation afterwards, and no barrier to it was searched for. At the path's end the acid is a salt, with its proton on N104, 3.3 Å from the halide.", "eV": {"CCSD(T) on a cluster": 0.49, "rev-vdW-DF2": 0.51, "RPBE": -0.13, "ωB97M-V": 0.56}, "zero_point_term_to_add_eV": {"r²SCAN+rVV10": -0.17}}], "rate_constants": {"about": "log₁₀ of rates in s⁻¹ over one saddle at one site, by harmonic transition-state theory. Each takes its method's energies, and r²SCAN+rVV10's quantum vibrations of the atoms that the zero-point terms cover, with those under 50 cm⁻¹ raised to that. The spread is that of the methods with dispersion. It isn't the whole error, since tunnelling, other paths, anharmonic motion and the other atoms' entropy are left out. None is given where a barrier is too low for the theory, or from a molecule that the method binds by under 3kT. They haven't been checked against measurements, and aren't rates of growth or etching.", "tables": [{"of": "From the gas over saddle 1. It's for a free site and an ideal gas at 1 Torr, and holds while adsorbed molecules mostly desorb again. None is given where they would mostly fill the site.", "rates": [{"celsius": 100, "log10_per_second": {"r²SCAN+rVV10": 4.1, "CCSD(T) on a cluster": 2.0, "HSE06-D3(BJ)": null, "rev-vdW-DF2": 3.5, "RPBE": -9.4, "ωB97M-V": 2.3}}, {"celsius": 200, "log10_per_second": {"r²SCAN+rVV10": 3.3, "CCSD(T) on a cluster": 1.6, "HSE06-D3(BJ)": null, "rev-vdW-DF2": 2.8, "RPBE": -7.3, "ωB97M-V": 1.9}}, {"celsius": 300, "log10_per_second": {"r²SCAN+rVV10": 2.9, "CCSD(T) on a cluster": 1.5, "HSE06-D3(BJ)": 4.3, "rev-vdW-DF2": 2.5, "RPBE": -5.9, "ωB97M-V": 1.7}, "spread_in_decades": 2.8}, {"celsius": 400, "log10_per_second": {"r²SCAN+rVV10": 2.6, "CCSD(T) on a cluster": 1.4, "HSE06-D3(BJ)": 3.8, "rev-vdW-DF2": 2.2, "RPBE": -4.9, "ωB97M-V": 1.6}, "spread_in_decades": 2.4}]}, {"of": "From the adsorbed complex over saddle 1. The molecule can desorb instead, so this doesn't rank gases by how readily they react. Another stretch of the step rises by more than this barrier, so the whole step can be slower.", "rates": [{"celsius": 100, "log10_per_second": {"r²SCAN+rVV10": 8.1, "CCSD(T) on a cluster": 5.1, "HSE06-D3(BJ)": 8.9, "rev-vdW-DF2": 9.0, "RPBE": null, "ωB97M-V": 5.1}, "spread_in_decades": 3.9}, {"celsius": 200, "log10_per_second": {"r²SCAN+rVV10": 8.9, "CCSD(T) on a cluster": 6.5, "HSE06-D3(BJ)": 9.6, "rev-vdW-DF2": 9.6, "RPBE": null, "ωB97M-V": 6.5}, "spread_in_decades": 3.1}, {"celsius": 300, "log10_per_second": {"r²SCAN+rVV10": 9.4, "CCSD(T) on a cluster": 7.5, "HSE06-D3(BJ)": 10.0, "rev-vdW-DF2": 10.0, "RPBE": null, "ωB97M-V": 7.5}, "spread_in_decades": 2.5}, {"celsius": 400, "log10_per_second": {"r²SCAN+rVV10": 9.8, "CCSD(T) on a cluster": 8.1, "HSE06-D3(BJ)": 10.3, "rev-vdW-DF2": 10.3, "RPBE": null, "ωB97M-V": 8.1}, "spread_in_decades": 2.2}]}, {"of": "Backwards from the path's end over saddle 1. The molecule can desorb instead, so this doesn't rank gases by how readily they react.", "rates": [{"celsius": 100, "log10_per_second": {"r²SCAN+rVV10": 6.6, "CCSD(T) on a cluster": 5.0, "HSE06-D3(BJ)": 6.7, "rev-vdW-DF2": 7.8, "RPBE": null, "ωB97M-V": 5.0}, "spread_in_decades": 2.8}, {"celsius": 200, "log10_per_second": {"r²SCAN+rVV10": 8.0, "CCSD(T) on a cluster": 6.7, "HSE06-D3(BJ)": 8.0, "rev-vdW-DF2": 8.9, "RPBE": null, "ωB97M-V": 6.7}, "spread_in_decades": 2.2}, {"celsius": 300, "log10_per_second": {"r²SCAN+rVV10": 8.8, "CCSD(T) on a cluster": 7.8, "HSE06-D3(BJ)": 8.9, "rev-vdW-DF2": 9.6, "RPBE": null, "ωB97M-V": 7.8}, "spread_in_decades": 1.8}, {"celsius": 400, "log10_per_second": {"r²SCAN+rVV10": 9.4, "CCSD(T) on a cluster": 8.5, "HSE06-D3(BJ)": 9.5, "rev-vdW-DF2": 10.1, "RPBE": null, "ωB97M-V": 8.5}, "spread_in_decades": 1.6}]}]}, "notes": ["A separate search over sites and conformers found no product of this equation alone that lies more than 0.05 eV below this path's."], "states": {"about": "All of these are r²SCAN+rVV10's, unless a key names another method. An atom's number is its place in the cell, and a bonded neighbour is any atom within about 1.3 times the sum of the covalent radii, which at a saddle can be a mere contact. Energies count from the surface before the step, with any arriving gas far away. An imaginary wavenumber is from DFT's curvature along a direction that the optimiser's model gave, so its size is a lower limit. Stiff vibrations are the harmonic ones above 1300 cm⁻¹, of the atoms around the reacting bonds alone. A slab's gap and edges are those of the whole thin slab at its k-points, surface states and underside included, so they aren't the material's own. Where a molecule has no bound empty level, its LUMO is a state of its box. The dipole is the whole cell's, and is positive where its positive end is on top.", "in_order": [{"state": "the surface before the step", "is": "a minimum", "lengths_Å": {"N134–H137": 1.01, "H137–N104": 3.8}, "stiff_vibrations_per_cm": [1537, 3419, 3521, 3624], "bonded_neighbours_Å": {"N104": "H128 1.02, Si68 1.71, Si91 1.71", "N134": "H140 1.01, H137 1.01, Si86 1.73", "H137": "N134 1.01"}, "bader_charges_e": {"N104": -2.03, "N134": -1.57, "H137": 0.36}, "gap_eV": {"r²SCAN+rVV10": 3.73, "HSE06-D3(BJ)": 4.21}, "band_edges_from_the_vacuum_eV": {"r²SCAN+rVV10": {"highest_filled": -4.25, "lowest_empty": -0.52}, "HSE06-D3(BJ)": {"highest_filled": -4.84}}, "dipole_e_Å": 0.76}, {"state": "the arriving gas", "is": "a molecule of SiHCl₃", "lengths_Å": {"Si160–Cl162": 2.03}, "stiff_vibrations_per_cm": [2303], "bonded_neighbours_Å": {"Si160": "H161 1.47, Cl162 2.03, Cl163 2.03, Cl164 2.03", "Cl162": "Si160 2.03"}, "bader_charges_e": {"Si160": 2.97, "Cl162": -0.77}, "homo_lumo_gap_eV": {"r²SCAN+rVV10": 7.45, "HSE06-D3(BJ)": 8.21}}, {"state": "the adsorbed complex", "is": "a minimum off the path, the lowest that was found with the gas whole and none of the step's bonds parted, which may lie at another site", "lengths_Å": {"Si160–Cl162": 2.05, "Si160–N142": 3.23, "Si160–N134": 3.24}, "stiff_vibrations_per_cm": [1537, 2400, 3463, 3499, 3597], "bonded_neighbours_Å": {"N134": "H140 1.01, H137 1.01, Si86 1.73", "N142": "H148 1.01, H146 1.01, Si88 1.73", "Si160": "H161 1.45, Cl162 2.05, Cl163 2.05, Cl164 2.05", "Cl162": "Si160 2.05"}, "bader_charges_e": {"N134": -1.56, "N142": -1.56, "Si160": 2.94, "Cl162": -0.78, "sum over the atoms from the gas": -0.05}, "gap_eV": {"r²SCAN+rVV10": 3.74, "HSE06-D3(BJ)": 4.32}, "dipole_e_Å": 0.37}, {"state": "the path's start", "is": "a minimum", "energy_eV": -0.45, "lengths_Å": {"Si160–N134": 1.89, "N134–H137": 1.03, "Si160–Cl162": 2.23, "H137–Cl162": 3.47, "H137–N104": 2.11}}, {"state": "saddle 1", "is": "a saddle", "energy_eV": -0.25, "lengths_Å": {"Si160–N134": 1.8, "N134–H137": 1.3, "Si160–Cl162": 2.27, "H137–Cl162": 3.34, "H137–N104": 1.3}, "angles_deg": {"H137–N134–Si160": 119, "Cl162–Si160–N134": 87}, "imaginary_wavenumber_per_cm": 1011, "stiff_vibrations_per_cm": [1524, 1641, 2102, 3120, 3426], "bonded_neighbours_Å": {"N104": "H128 1.04, H137 1.30, Si68 1.77, Si91 1.78", "N134": "H140 1.02, H137 1.30, Si86 1.77, Si160 1.80", "H137": "N104 1.30, N134 1.30", "Si160": "H161 1.50, N134 1.80, Cl163 2.11, Cl164 2.13, Cl162 2.27", "Cl162": "Si160 2.27"}, "bader_charges_e": {"N104": -1.93, "N134": -1.87, "H137": 0.51, "Si160": 2.99, "Cl162": -0.78}, "gap_eV": {"r²SCAN+rVV10": 4.5, "HSE06-D3(BJ)": 5.07}, "dipole_e_Å": -0.64}, {"state": "intermediate 1", "is": "a minimum", "energy_eV": -0.4, "lengths_Å": {"Si160–N134": 1.75, "N134–H137": 1.75, "Si160–Cl162": 2.31, "H137–Cl162": 3.67, "H137–N104": 1.06}}, {"state": "saddle 2", "is": "a saddle", "energy_eV": -0.37, "lengths_Å": {"Si160–N134": 1.73, "N134–H137": 1.76, "Si160–Cl162": 2.64, "H137–Cl162": 3.68, "H137–N104": 1.05}, "angles_deg": {"H137–N134–Si160": 121, "Cl162–Si160–N134": 78}, "imaginary_wavenumber_per_cm": 103, "stiff_vibrations_per_cm": [1301, 1613, 2154, 2818, 2974, 3356], "bonded_neighbours_Å": {"N104": "H128 1.05, H137 1.05, Si68 1.81, Si91 1.82", "N134": "H140 1.02, Si86 1.73, Si160 1.73", "H137": "N104 1.05", "Si160": "H161 1.49, N134 1.73, Cl163 2.07, Cl164 2.09, Cl162 2.64", "Cl162": "Si160 2.64"}, "bader_charges_e": {"N104": -1.83, "N134": -2.0, "H137": 0.48, "Si160": 2.98, "Cl162": -0.76}, "gap_eV": {"r²SCAN+rVV10": 4.62, "HSE06-D3(BJ)": 5.07}, "dipole_e_Å": -0.74}, {"state": "the path's end", "is": "a minimum", "energy_eV": -0.8, "lengths_Å": {"Si160–N134": 1.7, "N134–H137": 1.88, "Si160–Cl162": 3.68, "H137–Cl162": 3.29, "H137–N104": 1.04}, "stiff_vibrations_per_cm": [1582, 2288, 2986, 3055, 3219], "bonded_neighbours_Å": {"N104": "H128 1.03, H137 1.04, Si68 1.82, Si91 1.84", "N134": "H140 1.04, Si160 1.70, Si86 1.74", "H137": "N104 1.04", "Si160": "H161 1.47, N134 1.70, Cl163 2.04, Cl164 2.06", "Cl162": "none"}, "bader_charges_e": {"N104": -1.77, "N134": -2.06, "H137": 0.46, "Si160": 3.02, "Cl162": -0.77}, "gap_eV": {"r²SCAN+rVV10": 4.63, "HSE06-D3(BJ)": 5.07}, "dipole_e_Å": -0.45}, {"state": "the surface after the step", "is": "a minimum", "lengths_Å": {"Si160–N134": 1.67}, "stiff_vibrations_per_cm": [2273, 3248, 3338], "bonded_neighbours_Å": {"N104": "H128 1.02, Si68 1.72, Si91 1.72", "N134": "H140 1.03, Si160 1.67, Si86 1.74", "Si160": "H161 1.47, N134 1.67, Cl163 2.06, Cl164 2.07"}, "bader_charges_e": {"N104": -2.02, "N134": -2.07, "Si160": 3.03}, "gap_eV": {"r²SCAN+rVV10": 4.07, "HSE06-D3(BJ)": 4.57}, "band_edges_from_the_vacuum_eV": {"r²SCAN+rVV10": {"highest_filled": -4.86, "lowest_empty": -0.79}, "HSE06-D3(BJ)": {"highest_filled": -5.45, "lowest_empty": -0.88}}, "dipole_e_Å": 0.26}, {"state": "the leaving gas", "is": "a molecule of HCl", "lengths_Å": {"H137–Cl162": 1.28}, "stiff_vibrations_per_cm": [2971], "bonded_neighbours_Å": {"H137": "Cl162 1.28", "Cl162": "H137 1.28"}, "bader_charges_e": {"H137": 0.29, "Cl162": -0.29}, "homo_lumo_gap_eV": {"r²SCAN+rVV10": 7.77, "HSE06-D3(BJ)": 8.29}}]}, "structures": {"about": "Positions in Å of the reacting groups and the atoms that hold them, with the vacuum along +z. The slab is periodic in its plane, so two bonded atoms may be printed a cell apart. The minima and saddles are r²SCAN+rVV10's.", "the path's start": "Si68 2.68 7.39 11.54; Si86 1.54 9.86 12.94; Si91 1.13 5.16 13.02; N104 2.18 6.53 12.94; H128 2.96 6.41 13.59; N134 2.01 8.87 14.40; H137 1.50 7.98 14.31; H140 2.99 8.59 14.32; Si160 1.74 9.55 16.15; H161 0.34 9.90 15.75; Cl162 3.93 9.31 16.39; Cl163 1.24 7.93 17.35; Cl164 1.90 11.45 17.11", "saddle 1": "Si68 2.69 7.41 11.52; Si86 1.54 9.83 12.98; Si91 1.11 5.16 13.03; N104 2.18 6.58 13.00; H128 3.03 6.31 13.53; N134 2.05 8.77 14.30; H137 1.89 7.59 13.76; H140 3.07 8.73 14.29; Si160 1.59 9.01 16.02; H161 0.24 9.57 15.68; Cl162 3.64 8.19 16.54; Cl163 0.68 7.40 17.06; Cl164 2.12 10.86 16.93", "saddle 2": "Si68 2.70 7.43 11.50; Si86 1.53 9.83 13.01; Si91 1.09 5.09 13.02; N104 2.18 6.54 12.99; H128 3.04 6.28 13.54; N134 1.99 8.86 14.36; H137 1.77 7.29 13.61; H140 2.98 8.64 14.37; Si160 1.58 9.12 16.02; H161 0.16 9.56 15.85; Cl162 4.12 8.42 16.20; Cl163 1.19 7.46 17.20; Cl164 2.19 10.86 17.01", "the path's end": "Si68 2.70 7.44 11.50; Si86 1.51 9.85 13.02; Si91 1.11 5.08 13.03; N104 2.17 6.58 13.01; H128 3.00 6.49 13.62; N134 1.82 8.93 14.46; H137 1.64 7.29 13.56; H140 2.78 8.58 14.63; Si160 1.15 9.31 15.98; H161 -0.15 9.96 15.85; Cl162 4.34 7.54 15.42; Cl163 0.90 7.63 17.12; Cl164 2.33 10.62 17.04"}, "notes_on_the_results": {"doubts": ["Off the path, the search met a minimum at -0.70 eV in r²SCAN+rVV10, in which bonds have already changed (N134–H137 parted). So there may be an easier way, and no value counts from it."]}, "run_times": ["search for the step's paths with the learned potential PET-MAD and D3(BJ) (164 atoms): 10,438 s on 16 vCPUs (Intel Xeon).", "first guesses at the step's saddles with the learned potential PET-MAD and D3(BJ) (164 atoms): 552 s on 16 vCPUs (Intel Xeon).", "searches for saddles and their ends with a learned potential, and not DFT, 3 runs (164 atoms): 34 to 448 s each on one shared H100.", "turning groups about their bonds, with no energies: 3 s on 4 vCPUs (AMD EPYC).", "relaxations with a learned potential, and not DFT, 2 runs (162 to 164 atoms): 17 to 59 s each on one shared H100.", "checks of the proposed structures with the learned potential PET-MAD and D3(BJ), 2 runs (164 atoms): 31 to 282 s each on 8 vCPUs (AMD EPYC, Intel Xeon).", "r²SCAN+rVV10 relaxation in our DFT code, with the learned potential PET-MAD choosing the steps, 10 runs (159 to 164 atoms): 33 to 151 s each on 16 vCPUs (AMD EPYC).", "r²SCAN+rVV10 single point in our DFT code, with a search for lower electronic states, 15 runs (159 to 164 atoms): 44 to 92 s each on 16 vCPUs (AMD EPYC, Intel Xeon).", "r²SCAN+rVV10 relaxation of a molecule in our DFT code, with the learned potential PET-MAD choosing the steps, 2 runs (2 to 5 atoms): 20 to 21 s each on 8 vCPUs (AMD EPYC).", "r²SCAN+rVV10 single point of a molecule in our DFT code, with a search for lower electronic states, 2 runs (2 to 5 atoms): 20 to 25 s each on 8 vCPUs (AMD EPYC).", "r²SCAN+rVV10 search for saddles and their ends in our DFT code, with the learned potential PET-MAD choosing the steps, 2 runs (164 atoms): 509 to 3,078 s each on 16 vCPUs (Intel Xeon).", "search for the lowest product with the learned potential PET-MAD and D3(BJ) (164 atoms): 471 s on 16 vCPUs (Intel Xeon).", "rev-vdW-DF2 single point of a molecule in our DFT code, with a search for lower electronic states, 2 runs (2 to 5 atoms): 15 to 22 s each on 8 vCPUs (AMD EPYC).", "RPBE single point of a molecule in our DFT code, with a search for lower electronic states, 2 runs (2 to 5 atoms): 9 to 14 s each on 8 vCPUs (AMD EPYC).", "HSE06-D3(BJ) single point of a molecule in our DFT code, with a search for lower electronic states, 2 runs (2 to 5 atoms): 17 to 29 s each on 8 vCPUs (AMD EPYC).", "ωB97M-V single point of a molecule in our DFT code, with a search for lower electronic states, 2 runs (2 to 5 atoms): 31 to 101 s each on 8 vCPUs (AMD EPYC).", "rev-vdW-DF2 single point in our DFT code, with a search for lower electronic states (159 atoms): 39 s on 16 vCPUs (AMD EPYC).", "RPBE single point in our DFT code, with a search for lower electronic states (159 atoms): 32 s on 16 vCPUs (Intel Xeon).", "HSE06-D3(BJ) single point in our DFT code, with a search for lower electronic states (159 atoms): 13 s on one H200.", "ωB97M-V single point in our DFT code, with a search for lower electronic states (159 atoms): 23 s on one H200.", "rev-vdW-DF2 single points on 5 structures in our DFT code, with a search for lower electronic states (164 atoms): 285 s on 16 vCPUs (Intel Xeon).", "RPBE single points on 5 structures in our DFT code, with a search for lower electronic states (164 atoms): 159 s on 16 vCPUs (AMD EPYC).", "HSE06-D3(BJ) single points on 5 structures in our DFT code, with a search for lower electronic states (164 atoms): 94 s on one H100.", "ωB97M-V single points on 5 structures in our DFT code, with a search for lower electronic states (164 atoms): 168 s on one H100.", "r²SCAN+rVV10 force constants by finite differences in our DFT code, 6 runs (159 to 164 atoms): 378 to 1,248 s each on 16 vCPUs (AMD EPYC, Intel Xeon).", "r²SCAN+rVV10 force constants by finite differences in our DFT code, 2 runs (2 to 5 atoms): 30 to 85 s each on 8 vCPUs (AMD EPYC).", "single points of a molecule or a capped cluster in HSE06-D3(BJ), ωB97M-V, r²SCAN+rVV10, in a triple-zeta basis, in our DFT code, 8 runs (2 to 22 atoms): 3 to 24 s each on 8 vCPUs (AMD EPYC, Intel Xeon).", "CCSD(T) of a molecule or a capped cluster in a triple-zeta basis, with MP2 in a quadruple-zeta one, in our DFT code, 2 runs (17 to 20 atoms): 73 to 119 s each on 16 vCPUs (AMD EPYC, Intel Xeon).", "CCSD(T) of a molecule or a capped cluster in a triple-zeta basis, with MP2 in a quadruple-zeta one, in our DFT code, 2 runs (2 to 5 atoms): 4 to 10 s each on 8 vCPUs (AMD EPYC).", "CCSD(T) of a molecule or a capped cluster in a triple-zeta basis, with MP2 in a quadruple-zeta one, in our DFT code, 4 runs (22 atoms): 63 to 114 s each on 32 vCPUs (AMD EPYC, Intel Xeon)."]}